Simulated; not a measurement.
{"formula": "Sc4Rh2CuZn", "space_group": "R-3m", "property": "electric field gradients and quadrupole couplings", "method": {"name": "r²SCAN", "program": "dft", "known_error": "In our tests on 74 crystals, 83 quadrupole couplings of various elements lay typically 10% from the measured ones, and within 25% four times in five, though small ones can be far off."}, "notes": ["The gradients are for atoms at rest. Vzz is the tensor's principal value of largest size. A coupling is the size of eQVzz/h, for the isotope's tabulated quadrupole moment Q (Stone, IAEA, INDC(NDS)-0833, 2021). A site's number counts its element's sites in the structure's order."], "caution": "Some of these results are doubtful; see the notes after them.", "structure": {"cell": {"a": 4.594, "c": 22.499}, "sites": [["Sc", "6c", 0, 0, 0.1232], ["Sc", "6c", 0, 0, 0.3733], ["Rh", "6c", 0, 0, 0.2496], ["Cu", "3a", 0, 0, 0], ["Zn", "3b", 0, 0, 0.5]], "relaxed_in": "r²SCAN", "starting_structure": "a calculated one from the Alexandria database"}, "values": {"sites": {"Sc1": {"Vzz_1e21_V_per_m2": -0.13, "asymmetry": 0.0, "isotope": "45Sc", "quadrupole_coupling_size_MHz": 0.698, "highest_NQR_line_MHz": 0.149}, "Sc2": {"Vzz_1e21_V_per_m2": 0.16, "asymmetry": 0.0, "isotope": "45Sc", "quadrupole_coupling_size_MHz": 0.831, "highest_NQR_line_MHz": 0.178}, "Rh": {"Vzz_1e21_V_per_m2": 0.09, "asymmetry": 0.0}, "Cu": {"Vzz_1e21_V_per_m2": 0.19, "asymmetry": 0.0, "Vzz_axis": "along c (towards a neighbouring Sc)", "isotope": "63Cu", "quadrupole_coupling_size_MHz": 1.0, "highest_NQR_line_MHz": 0.501}, "Zn": {"Vzz_1e21_V_per_m2": -0.18, "asymmetry": 0.0, "isotope": "67Zn", "quadrupole_coupling_size_MHz": 0.534, "highest_NQR_line_MHz": 0.16}}}, "ground_state": {"method": "r²SCAN", "program": "dft", "energy_above_hull_meV_per_atom": 29, "magnetic_order": "none"}, "notes_on_the_results": {"notes": ["At Cu, a coarser mesh of k-points changes the gradient by 7%.", "By Löwdin's projections, Cu's d orbitals hold 9.70 electrons, and dxy + dx²−y² − (dxz + dyz)/2 − dz² is 0.00, with z along the axis of Vzz. These counts move charge from anions to cations, so they compare only between sites with like neighbours, and to about 0.03 electron. A positive imbalance makes Vzz more positive, but uneven p orbitals, which aren't counted, often outweigh it.", "At Sc1, Sc2, Rh and Zn, a coarser mesh of k-points may change the gradient by up to a quarter, or by 0.04 × 10²¹ V/m² where it is small."]}, "run_times": {"this_property": ["r²SCAN single point with electric field gradients (8 atoms, 2,916 k-points): 13 s on 16 vCPUs (AMD EPYC).", "r²SCAN single point with electric field gradients (8 atoms, 1,372 k-points): 28 s on 4 vCPUs (AMD EPYC).", "r²SCAN single point (8 atoms, 864 k-points): 28 s on 4 vCPUs (AMD EPYC).", "Together these used 7.2 vCPU-minutes."]}}